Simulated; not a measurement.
{"formula": "SrBi2ZrO6", "space_group": "R3", "property": "spin–orbit splittings at the band edges", "method": {"name": "r²SCAN with spin–orbit coupling", "program": "dft", "known_error": "In our tests on 11 semiconductors with no atom heavier than tellurium, r²SCAN's split-off energies were typically 5% under the measured ones (in Carrier and Wei, arXiv:cond-mat/0403409), while its gaps are usually too narrow, and its spin splittings have had only one test against measurement (Sakano et al., arXiv:1205.3005)."}, "notes": ["The bands, and so the gap, were made self-consistent with spin–orbit coupling, with no atom moved.", "Coordinates of k are in the reciprocal axes of the conventional cell.", "The remaining notes are on the crystal's structure and ground state.", "With spin–orbit coupling a gap in r²SCAN is usually too narrow, so it needn't be nearer the real one than the gap without."], "caution": "The crystal's structure or ground state is in some doubt; see the notes after the results.", "values": {"r²SCAN_gap_without_the_coupling_eV": 3.54, "r²SCAN_gap_with_the_coupling_eV": 2.87, "valence_top_at": "near k = (0.63, −0.42, 0.54)", "conduction_bottom_at": "near k = (0.17, 0.33, 1.08)", "valence_spin_splitting_meV": 24, "conduction_spin_splitting_meV": 600}, "structure": {"cell": {"a": 6.033, "c": 15.103}, "sites": [["Bi", "3a", 0, 0, 0], ["Bi", "3a", 0, 0, 0.4985], ["Sr", "3a", 0, 0, 0.7202], ["Zr", "3a", 0, 0, 0.2084], ["O", "9b", 0.0729, 0.4113, 0.7704], ["O", "9b", 0.0745, 0.7333, 0.264]], "relaxed_in": "r²SCAN", "starting_structure": "a guess, made by putting other elements into a known structure and scaling its cell"}, "ground_state": {"method": "r²SCAN", "program": "dft", "energy_above_hull_meV_per_atom": 92, "magnetic_order": "none"}, "notes_on_the_results": {"notes": ["Without the coupling, the conduction edge at the zone-boundary point k = (0, 0.5, 1) has three levels within 865 meV. With it, the second pair of levels there lies 563 meV higher than the first, and the third 1.60 eV higher. The closest fit to one threefold level has a split-off energy of 1.18 eV, with the reverse of the coupling's sign in p orbitals. That doesn't count as a value, since levels so far apart may be unrelated, and fit by chance.", "Without the coupling, the valence edge isn't a threefold level that lies clear of the other bands, so it gets no split-off energy.", "Spins at the valence edge: the band's two branches lie 24 meV apart. The edge is a valley away from the k-points at which time reversal makes them meet, so it has no linear coefficient. Of such points the band comes nearest to the edge at Γ, 84 meV lower, near which its branches part by 2αk, with α of 0.18 eV Å across [0 0 1] and next to nothing along it.", "Spins at the conduction edge: the next level's spin isn't opposed to the edge's. The edge and the nearest level with an opposed spin lie 596 meV apart. The edge is a valley away from the k-points at which time reversal makes them meet, so it has no linear coefficient. Of such points the band comes nearest to the edge at the zone-boundary point k = (0, 0.5, 1), 170 meV higher, near which its branches part by 2αk, with α of 1.58 eV Å roughly along [3 −3 1], 0.31 roughly along [1 1 0], and next to nothing at right angles to both.", "The remaining notes are on the crystal's structure and ground state.", "The crystal's relaxation moved far from the starting structure.", "Without spin–orbit coupling, a wide gap in r²SCAN of an oxide of Bi is typically within about 10% of the measured edge of absorption."]}, "run_times": {"this_property": ["r²SCAN+SOC single point with band energies (10 atoms, 4×4×4 k-mesh, with a search for the band edges over many further k-points): 17 s on 16 vCPUs (AMD EPYC)."]}}